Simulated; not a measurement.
{"subject": "A step of wet etching: the Sn–O bond of Sn(OH)₃–OSn(OH)₃, attacked in water by water, with 3 further water molecules", "context": "The cluster is a free molecule that stands for one site of SnO₂, with no lattice to hold it. A metal starts with at most four neighbours here, fewer than it has in many solids, and so may react far more easily than its film. Its levels include its uptake of water, which is taken to be fast, so they aren't like for like with a nonmetal's. It can take up only the case's own few waters, which it shares with any second metal, so it may still have too few. The etchant is met in rinses and every aqueous bath. Clusters and etchants are crossed systematically, so this needn't be a workable etch, and one step's rate isn't a film's etch rate.", "cluster_smiles": "[OH][Sn]([OH])([OH])[O:2][Sn:1]([OH])([OH])[OH]", "etchant_smiles": "[OH2:3]", "numbered_atoms": "1 is the centre, 2 leaves it, and 3 or an atom like it attacks. Protons on N, O, S and halogens are free to move, so the names are of the starting forms.", "total_charge": 0, "method": {"search": "A learned potential (OrbMol-v2), with a correction for the solvent that we fitted to DFT, searched at random for the complexes, intermediates and saddles, with protons passing directly or by way of the other molecules. It kept only paths on which the named etchant breaks the named bond, though a water may bind the centre too, and which leave the cluster's other bonds whole. So an attack by another of the molecules, on another bond or on a capping group may be faster. It also left out structures with a further bridge to a metal, which can be much lower. Most of that search ran on a quicker network that we taught to copy the potential, which then refined the lowest. A second search tried more of the waters on each metal, and other ways of sharing them and their protons, at the minima and saddles of the likelier paths, and a third did so again at those that then seemed to decide the barrier. DFT converged those that seemed clearly lower, and ωB97M-V chose among them. B3LYP-D4 binds each of a metal's ligands about 10 kJ/mol more weakly than ωB97M-V. That, and its liking for H₃O⁺, were then allowed for in choosing those forms, the paths and the side wells. All structures are closed shells, so no path by way of radicals, or of the solid's own electrons and holes, was searched.", "structures_and_vibrations": "B3LYP-D4 in PySCF, in a C-PCM continuum of water with SMD's radii (but at least 2 Å for metals), then converged the lowest candidates, followed each saddle downhill to both its ends by relaxations in short steps, and gave the vibrations, by differences of its forces. Its basis is def2-SVP on H to F, and def2-TZVP on heavier atoms without the main groups' f functions, with diffuse functions on N, chalcogens and halogens. Every structure, vibration and energy here is from DFT or beyond. ", "energies": "Final energies are single points by PySCF, in the def2-TZVPD basis with density fitting, in SMD's continuum of water at 25 °C, with SMD18's radii for Br and I and at least 2 Å for each metal. Elements past Kr have def2's scalar-relativistic core potentials, and there is no other relativity, no spin–orbit coupling and no counterpoise correction. The second continuum is C-PCM, with 1.2 times the van der Waals radii (1.32 Å for H, and at least 2.4 Å for metals) and no surface tensions. The values in a vacuum are on the same structures. There most ions with two or more negative charges don't bind their last electrons, which only the basis holds in. CCSD(T) is a composite estimate of its basis limit in a vacuum, with ωB97M-V's solvation energy added: Hartree–Fock in quadruple zeta, MP2's correlation extrapolated from triple and quadruple zeta (both by PySCF), and Psi4's DLPNO-CCSD(T) less its local MP2 in triple zeta, with its normal cut-offs, but for a tight one on pairs and looser ones on triples. The bases are jun-cc-pV(n+d)Z for H, B to F and Al to Cl, cc-pwCVnZ for the d block, and aug-cc-pwCVnZ less its highest diffuse shell for the heavier p block, with core potentials from Cu on. The d block's outer cores and the heavier p block's d shells are correlated, and other cores are frozen. On 14 small reactions of ours, the local approximation was 0.014 eV (0.6% of their mean size) from canonical CCSD(T) on average, and at most 0.04 eV (3%), and bound every complex a little too weakly.", "charges_and_bond_orders": "Charges, Wiberg's bond orders (both in intrinsic atomic orbitals) and frontier levels are ωB97M-V's in SMD. Atoms are numbered by their lines in that point's own structure, and angles are in degrees.", "free_energies": "A free energy adds to each method's energy the zero-point and thermal terms of a rigid rotor and harmonic oscillator, with Grimme's free-rotor entropy for soft modes, at 1 mol/L. Each state is the lowest arrangement that was found for it, with no symmetry number or entropy of conformers, so values are for one bond. Changes of conformer and of hydrogen bonds, the moves of protons away from an intermediate's centre or within the reactants' and products' complexes, and a metal's uptake of water are all taken to be fast.", "barriers_and_rates": "The barrier is the largest rise in free energy along the path, from the separate reactants, their complex, or any intermediate that is reached before that rise's top. B3LYP-D4, with estimated thermal terms, judges which minima off the path are so reached. But where such a minimum seemed deep enough to raise the barrier, and its way in lay within about 30 kJ/mol of that top, ωB97M-V at 25 °C settles it for all methods. Every method's barrier is along the path that is lowest by ωB97M-V, which needn't be its own lowest. Rates are Eyring's, with no tunnelling or recrossing. The continuum is that of pure water at 25 °C at every temperature, which is a rough stand-in for a hot or concentrated bath, and its own entropy is counted in the energy. Bringing molecules together costs a gas's entropy here, so a barrier from the separate reactants probably grows too fast with temperature, by roughly 15 kJ/mol in 100 K, and these rates give no reliable activation energy."}, "known_errors": "These calculations missed their check against measurements, in every method. On 31 measured rates of molecules in water, ωB97M-V's barriers are 13 kJ/mol (17%) off on average, which is over a hundredfold in rate. It orders 49 of 53 clearly different pairs of molecules' rates rightly, but its differences are about as far off as the measured ones are large. Against 19 etch rates of Si, Ge and their compounds, each taken as one site's barrier, it's 27 kJ/mol (30%) off, and orders only 16 of 21 clear pairs rightly, so it doesn't predict selectivities. Its 22 activation energies are 30 kJ/mol (51%) too low on average. No molecule tested an oxidation, fluoride's attack on Si, or any bond of Si or Ge but Si–O, and nothing tested HfO₂, ZrO₂, a low-k film or any III–V compound but AlN. For metals, ωB97M-V's barriers are 15 kJ/mol (29%) too low on average for eight exchanges on dissolved Al and Ga. Against nine etch rates of metals' oxides they are 44 (54%) too low, and order only 8 of 14 clear pairs rightly. In our own tests, three new searches in place of the one, with an earlier and less thorough way of following them up, moved 102 barriers by 4 kJ/mol (6%) on average, 13 of them by over 10, and by at most 26. Converging and vibrating the structures again in a triple-zeta basis on every atom moved 21 smaller cases' barriers by 1.2 kJ/mol (1.4%) on average, and by at most 4. The forces leave out the grid's response. Adding it, on a finer grid, moved 34 structures' free energies by 0.3 kJ/mol on average (0.4% of a typical barrier), and by at most 3.", "separate_reactants": {"about": "The zero of every level is the cluster alone at 1 mol/L, and the etchant together with its waters at 13.8 mol/L, which is pure water's 55.3 shared among such clusters, each in the continuum. Its metal has taken up no more water there, so the other levels include any that it then binds.", "cluster": {"centre": "Sn6", "centre's_charge": 2.04, "centre's_neighbours": [{"atoms": "Sn6–O5", "group": "O(Sn), which leaves", "length_ang": 1.967, "bond_order": 0.71, "charge": -1.03, "hydrogen_bonds_accepted": 0}, {"atoms": "Sn6–O7", "group": "OH", "length_ang": 1.975, "bond_order": 0.72, "charge": -0.91, "hydrogen_bonds_accepted": 0, "angle_from_the_leaving_atom": 105}, {"atoms": "Sn6–O8", "group": "OH", "length_ang": 1.995, "bond_order": 0.66, "charge": -0.9, "hydrogen_bonds_accepted": 1, "angle_from_the_leaving_atom": 103}, {"atoms": "Sn6–O9", "group": "OH", "length_ang": 1.979, "bond_order": 0.71, "charge": -0.91, "hydrogen_bonds_accepted": 0, "angle_from_the_leaving_atom": 114}], "highest_filled_eV": -11.376, "lowest_empty_eV": -0.592}, "etchant_with_its_waters": {"molecules": "4 H₂O", "highest_filled_eV": -11.552}}, "mechanism": "hydrolysis, in which the metal's uptake of water isn't counted as a step of its own", "lowest_path_found": [{"point": "the reactants' complex", "molecules": "Sn₂H₁₄O₁₁", "free_energy_at_25_C_kJ_per_mol": {"ωB97M-V": -96.1, "PBE0-D3(BJ)": -75.3, "r²SCAN-D4": -107.2, "LC-ωPBE-D3(BJ)": -91.3, "ωB97M-V in C-PCM": -103.5}, "energy_without_thermal_terms_by_ωB97M-V_kJ_per_mol": -156.8, "centre": "Sn6", "centre's_charge": 1.97, "centre's_neighbours": [{"atoms": "Sn6–O5", "group": "OH(Sn), which leaves", "length_ang": 2.132, "bond_order": 0.41, "charge": -0.86, "hydrogen_bonds_accepted": 0}, {"atoms": "Sn6–O7", "group": "OH₂", "length_ang": 2.191, "bond_order": 0.34, "charge": -0.73, "hydrogen_bonds_accepted": 0, "angle_from_the_leaving_atom": 84}, {"atoms": "Sn6–O8", "group": "OH₂", "length_ang": 2.191, "bond_order": 0.35, "charge": -0.74, "hydrogen_bonds_accepted": 0, "angle_from_the_leaving_atom": 84}, {"atoms": "Sn6–O9", "group": "OH", "length_ang": 2.025, "bond_order": 0.6, "charge": -0.97, "hydrogen_bonds_accepted": 0, "angle_from_the_leaving_atom": 167}, {"atoms": "Sn6–O10", "group": "OH", "length_ang": 2.031, "bond_order": 0.59, "charge": -0.97, "hydrogen_bonds_accepted": 0, "angle_from_the_leaving_atom": 91}, {"atoms": "Sn6–O11", "group": "OH", "length_ang": 2.029, "bond_order": 0.6, "charge": -0.97, "hydrogen_bonds_accepted": 0, "angle_from_the_leaving_atom": 92}]}, {"point": "saddle 1", "what": "Between the two ends of its descents, Sn6–O5 breaks.", "unstable_mode_per_cm": "76i", "that_mode_mostly_changes": ["O5–Sn6"], "free_energy_at_25_C_kJ_per_mol": {"ωB97M-V": -48.9, "PBE0-D3(BJ)": -31.2, "r²SCAN-D4": -60.1, "LC-ωPBE-D3(BJ)": -43.3, "ωB97M-V in C-PCM": -55.4}, "energy_without_thermal_terms_by_ωB97M-V_kJ_per_mol": -114.1, "centre": "Sn6", "centre's_charge": 1.97, "centre's_neighbours": [{"atoms": "Sn6–O5", "group": "OH(Sn), which leaves", "length_ang": 3.098, "bond_order": 0.06, "charge": -0.94, "hydrogen_bonds_accepted": 0}, {"atoms": "Sn6–O7", "group": "OH", "length_ang": 2.023, "bond_order": 0.62, "charge": -0.96, "hydrogen_bonds_accepted": 0, "angle_from_the_leaving_atom": 86}, {"atoms": "Sn6–O8", "group": "OH₂", "length_ang": 2.191, "bond_order": 0.35, "charge": -0.74, "hydrogen_bonds_accepted": 0, "angle_from_the_leaving_atom": 86}, {"atoms": "Sn6–O9", "group": "OH", "length_ang": 2.025, "bond_order": 0.58, "charge": -0.87, "hydrogen_bonds_accepted": 1, "angle_from_the_leaving_atom": 75}, {"atoms": "Sn6–O10", "group": "OH", "length_ang": 2.002, "bond_order": 0.65, "charge": -0.94, "hydrogen_bonds_accepted": 0, "angle_from_the_leaving_atom": 170}, {"atoms": "Sn6–O11", "group": "OH", "length_ang": 2.014, "bond_order": 0.62, "charge": -0.92, "hydrogen_bonds_accepted": 1, "angle_from_the_leaving_atom": 62}]}, {"point": "the products' complex", "molecules": "SnH₈O₆ + SnH₆O₅", "free_energy_at_25_C_kJ_per_mol": {"ωB97M-V": -58.5, "PBE0-D3(BJ)": -46.3, "r²SCAN-D4": -71.2, "LC-ωPBE-D3(BJ)": -56.9, "ωB97M-V in C-PCM": -60.8}, "energy_without_thermal_terms_by_ωB97M-V_kJ_per_mol": -122.4, "centre": "Sn6", "centre's_charge": 2.0, "centre's_neighbours": [{"atoms": "Sn6–O5", "group": "OH₂(Sn), which leaves", "length_ang": 3.784, "bond_order": 0, "charge": -0.72, "hydrogen_bonds_accepted": 0}, {"atoms": "Sn6–O7", "group": "OH", "length_ang": 1.99, "bond_order": 0.69, "charge": -0.93, "hydrogen_bonds_accepted": 0}, {"atoms": "Sn6–O8", "group": "OH", "length_ang": 2.019, "bond_order": 0.59, "charge": -0.88, "hydrogen_bonds_accepted": 1}, {"atoms": "Sn6–O9", "group": "OH₂", "length_ang": 2.185, "bond_order": 0.36, "charge": -0.74, "hydrogen_bonds_accepted": 0}, {"atoms": "Sn6–O10", "group": "OH", "length_ang": 2.022, "bond_order": 0.63, "charge": -0.95, "hydrogen_bonds_accepted": 0}, {"atoms": "Sn6–O11", "group": "OH", "length_ang": 2.015, "bond_order": 0.59, "charge": -0.88, "hydrogen_bonds_accepted": 1}]}], "barrier": {"at_25_C_kJ_per_mol": {"ωB97M-V": 47.2, "PBE0-D3(BJ)": 44.1, "r²SCAN-D4": 47.0, "LC-ωPBE-D3(BJ)": 48.0, "ωB97M-V in C-PCM": 48.2}, "range_over_the_methods_kJ_per_mol": 4.1, "that_range_as_percent_of_ωB97M-V's_barrier": 9, "by_ωB97M-V_it_runs": "from the reactants' complex to saddle 1", "its_parts_by_ωB97M-V_kJ_per_mol": {"energy_in_a_vacuum": 28.9, "the_continuum": 13.9, "zero_point_energy": 1.4, "thermal_enthalpy": -2.8, "minus_T_times_entropy": 5.8}, "the_same_rise_by_the_structures'_B3LYP-D4_kJ_per_mol": 46.5}, "rates": [{"celsius": 25, "barrier_by_ωB97M-V_kJ_per_mol": 47.2, "log10_of_the_rate_per_second_in_pure_water": {"ωB97M-V": 4.5, "PBE0-D3(BJ)": 5.1, "r²SCAN-D4": 4.6, "LC-ωPBE-D3(BJ)": 4.4, "ωB97M-V in C-PCM": 4.4}}, {"celsius": 80, "barrier_by_ωB97M-V_kJ_per_mol": 48.3, "log10_of_the_rate_per_second_in_pure_water": {"ωB97M-V": 5.7, "PBE0-D3(BJ)": 6.2, "r²SCAN-D4": 5.8, "LC-ωPBE-D3(BJ)": 5.6, "ωB97M-V in C-PCM": 5.6}}, {"celsius": 160, "barrier_by_ωB97M-V_kJ_per_mol": 50.0, "log10_of_the_rate_per_second_in_pure_water": {"ωB97M-V": 6.9, "PBE0-D3(BJ)": 7.3, "r²SCAN-D4": 6.9, "LC-ωPBE-D3(BJ)": 6.8, "ωB97M-V in C-PCM": 6.8}}], "net_reaction": {"about": "That bond's reaction with the neutral reagent, between separate molecules in the continuum with no explicit water, each at 1 mol/L but for water, which is pure. Against eight measured equilibria, ωB97M-V's net reactions are 28 kJ/mol (109%) too favourable for the four in which HF replaces a borate's OH, and 6 (47%) off on average for the rest.", "smiles": "O + [OH][Sn]([OH])([OH])[O][Sn]([OH])([OH])[OH] >> [OH][Sn]([OH])([OH])[OH] + [OH][Sn]([OH])([OH])[OH]", "free_energy_at_25_C_kJ_per_mol": {"ωB97M-V": -12.3, "PBE0-D3(BJ)": -11.3, "r²SCAN-D4": -11.2, "LC-ωPBE-D3(BJ)": -11.4, "CCSD(T)": -8.0, "ωB97M-V in C-PCM": -9.2}, "energy_without_thermal_terms_by_ωB97M-V_kJ_per_mol": 21.3}, "starts_in_the_search": 12911, "series": ["M(OH)₃–OM(OH)₃, in which what changes is the element M", "Sn(OH)₃ bound to a metal through O, in which what changes is the group that leaves", "Sn(OH)₃–OSn(OH)₃ with each etchant"], "structures_ang": {"the separate cluster": ["O -0.421 2.334 -2.634", "Sn 0.180 0.632 -1.827", "O -1.184 -0.805 -1.900", "O 1.748 0.266 -2.974", "O 0.705 0.895 0.064", "Sn 0.072 -0.106 1.635", "O -0.636 1.274 2.857", "O -1.339 -1.302 0.886", "O 1.493 -1.067 2.622", "H -1.204 2.687 -2.177", "H -1.347 -1.128 -0.982", "H 2.152 -0.593 -2.761", "H -0.697 0.946 3.771", "H -1.331 -2.187 1.290", "H 1.810 -1.846 2.132"], "the reactants' complex": ["O 3.704 0.570 0.715", "Sn 1.691 0.700 0.486", "O 1.115 -0.522 2.044", "O 1.427 2.480 1.419", "O -0.380 0.781 -0.074", "Sn -1.976 -0.609 -0.328", "O -1.118 -1.558 1.451", "O -0.455 -1.820 -1.337", "O -3.142 -2.248 -0.560", "O -3.126 0.443 0.975", "O -2.526 0.254 -2.080", "O 2.006 2.109 -1.286", "O 1.784 -0.730 -0.988", "H 4.011 1.230 1.356", "H 1.815 -1.141 2.306", "H 1.113 2.332 2.326", "H -1.048 -2.524 1.375", "H 0.504 -1.429 -1.239", "H 1.400 2.869 -1.324", "H -3.713 1.041 0.487", "H -0.629 -1.917 -2.288", "H -0.751 1.626 0.233", "H 1.928 1.664 -2.148", "H -0.184 -1.201 1.731", "H -1.982 1.037 -2.260", "H 2.534 -1.331 -0.858", "H -4.001 -2.104 -0.134"], "saddle 1": ["O -1.927 -0.540 -0.437", "Sn -0.078 -1.657 -0.941", "O 1.409 -2.986 -1.343", "O 0.650 -0.044 -2.004", "O 0.562 -0.972 0.844", "Sn 0.421 2.100 1.226", "O 0.425 1.698 3.209", "O 0.300 2.207 -0.959", "O -1.512 1.517 1.066", "O 0.494 4.100 1.171", "O 2.233 1.274 0.922", "O -1.103 -3.191 0.431", "O -1.292 -2.403 -2.373", "H -2.461 -0.268 -1.201", "H 2.151 -2.864 -0.730", "H 0.412 -0.085 -2.944", "H 1.327 1.719 3.568", "H -0.529 2.595 -1.286", "H -1.873 1.306 1.943", "H 0.496 4.466 2.070", "H 0.415 1.280 -1.436", "H 1.405 -0.484 0.756", "H -0.551 -3.476 1.181", "H -1.367 -4.006 -0.030", "H 2.589 1.502 0.048", "H -0.819 -3.073 -2.891", "H -1.777 0.287 0.139"], "the products' complex": ["O 1.486 0.459 1.176", "Sn 2.172 0.104 -0.740", "O 0.423 1.354 -1.348", "O 2.385 -0.314 -2.712", "O 0.732 -1.579 -0.752", "Sn -2.443 -0.313 0.873", "O -3.691 0.351 2.273", "O -1.066 -1.766 1.135", "O -0.886 0.893 1.819", "O -3.925 -1.456 0.108", "O -2.035 0.791 -0.763", "O 3.538 -1.279 -0.147", "O 3.297 1.797 -0.812", "H 1.885 -0.164 1.805", "H 0.525 2.286 -1.095", "H 1.906 0.335 -3.249", "H -3.238 0.926 2.911", "H 0.052 -1.653 -0.005", "H -1.026 1.853 1.764", "H -3.615 -1.963 -0.659", "H -1.474 -2.644 1.053", "H 0.250 -1.688 -1.588", "H 4.399 -0.855 -0.002", "H -2.568 0.518 -1.528", "H -0.528 1.091 -1.107", "H 3.335 2.210 0.065", "H 0.109 0.705 1.526"]}, "run_times": ["search by a learned potential (OrbMol-v2) plus a model of solvation (27 atoms): 556 s on 32 vCPUs (AMD EPYC).", "convergence of saddles, with the descents to their ends, by B3LYP-D4 in C-PCM water, in PySCF, 2 runs (27 atoms): 659 to 701 s each on 16 vCPUs (AMD EPYC).", "relaxation of the lowest candidates by B3LYP-D4 in C-PCM water, in PySCF, 4 runs (27 atoms): 306 to 644 s each on 16 vCPUs (AMD EPYC).", "search by a learned potential (OrbMol-v2) plus a model of solvation, 5 runs (12 to 27 atoms): 139 to 851 s each on 16 vCPUs (AMD EPYC).", "vibrations by B3LYP-D4 in C-PCM water, in PySCF, 3 runs (27 atoms): 674 to 1,077 s each on 32 vCPUs (AMD EPYC, Intel Xeon).", "def2-TZVPD single points in PySCF, in four functionals in SMD water, and in ωB97M-V also in C-PCM and a vacuum, 6 runs (27 atoms): 843 to 1,212 s each on 8 vCPUs (AMD EPYC, Intel Xeon).", "relaxation of the lowest candidates by B3LYP-D4 in C-PCM water, in PySCF (15 atoms): 288 s on 8 vCPUs (AMD EPYC).", "vibrations by B3LYP-D4 in C-PCM water, in PySCF (15 atoms): 254 s on 16 vCPUs (AMD EPYC).", "relaxation of the lowest candidates by B3LYP-D4 in C-PCM water, in PySCF, 3 runs (3 to 12 atoms): 17 to 133 s each on 4 vCPUs (AMD EPYC).", "vibrations by B3LYP-D4 in C-PCM water, in PySCF, 3 runs (3 to 12 atoms): 7 to 235 s each on 4 vCPUs (AMD EPYC, Intel Xeon).", "search by a learned potential (OrbMol-v2) plus a model of solvation, 2 runs (3 to 9 atoms): 10 to 143 s each on 4 vCPUs (AMD EPYC).", "def2-TZVPD single points in PySCF, in four functionals in SMD water, and in ωB97M-V also in C-PCM and a vacuum, 4 runs (3 to 15 atoms): 18 to 378 s each on 4 vCPUs (AMD EPYC)."]}